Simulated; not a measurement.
{"formula": "Ba3Dy4O9", "space_group": "R32", "property": "relaxed structure and formation energy", "method": {"name": "r²SCAN", "program": "our DFT code", "known_error": "On compounds of trivalent lanthanides with 4f in the core in our tests, it missed measured volumes by 1.5% and five formation enthalpies by 0.1 eV per atom on average. Its competing phases and elements may have used any of our builds. Put on one zero, their energies agreed within 0.13 meV per atom in nine of ten, but about one magnetic run in fifty ended in another state."}, "notes": ["The hull is built from a list of measured and predicted phases of these elements, in the same method. Most of those were relaxed by a learned potential and then loosely by DFT, which in a few left the potential's cell as it was.", "A label such as Ba1 counts that element's sites, in the structure's order.", "The formation energy is relative to bcc Ba, hcp Dy (taken without spin, though weak 5d moments would lower that metal by about 20 meV per atom in r²SCAN with 4f frozen) and O₂ molecules.", "Dy is calculated as trivalent, with its 4f electrons held in the core, so their moment and levels are left out. Its PAW file is pslibrary's, regenerated with an added f projector that was set by agreement with VASP.", "Holding 4f in the core leaves false steps in formation energy from one lanthanide to the next. In our tests against measurement, and relative to La₂O₃, the sesquioxides in plain r²SCAN are bound too weakly by 0.4 eV for each Pr, 0.25 for Nd and 0.1 for Sm, and too strongly by up to 0.1 for Tb to Er and 0.2 for Tm. Gd's and Lu's, with 4f in the valence, are 0.15 and 0.2 too weak on that scale. The steps are smaller in alloys. The energy above the hull mostly cancels these steps. A frozen 4f shell overstates the lanthanides' contraction. In our r²SCAN tests against measured cells, insulators' volumes were typically 2% too large with Pr or Nd and 1 to 2% too small with Dy to Tm, against 0.5% too large with Y, La or Lu.", "The gap in r²SCAN is usually too narrow, but the 4f levels that are left out, above all Pr's and Tb's, can really lie inside a wide gap, and make the real one narrower still."], "caution": "Some of these results are doubtful; see the notes after them.", "values": {"formation_energy_eV_per_atom": -3.484, "energy_above_hull_meV_per_atom": 21, "band_gap_eV": 3.8, "gap_is_direct": true, "least_direct_gap_eV": 3.8, "density_g_per_cm3": 7.35, "volume_Å3_per_atom": 17.02, "magnetic_order_without_4f_moments": "none", "dimensions_of_bonding": 3, "is_polar": false, "nearest_neighbours_Å": {"Dy–O": 2.21, "Ba–O": 2.65}, "neighbours": {"Ba1": "12 O (3 at 2.65, 6 at 3.37 and 3 at 3.44 Å) [distorted BaO₁₂ cuboctahedron]", "Ba2": "6 O (3 at 2.75 and 3 at 2.79 Å) [3 more O at 3.49 Å]", "Dy1": "6 O (3 at 2.21 and 3 at 2.41 Å) [DyO₆ trigonal prism]", "Dy2": "6 O (3 at 2.23 and 3 at 2.29 Å) [DyO₆ octahedron, angles 82 to 95°]", "O1": "2 Dy at 2.23 Å (160° apart) and 3 Ba (1 at 2.65 and 2 at 2.79 Å)", "O2": "3 Dy (1 at 2.21, 1 at 2.29 and 1 at 2.41 Å) and 2 Ba at 2.75 and 3.37 Å"}, "shortest_distances_of_other_pairs_Å": {"Dy–Dy": 3.18, "Ba–Dy": 3.44}, "lowest_mixture_of_other_formulas": [{"formula": "BaDy2O4", "space_group": "Pnma", "share_of_atoms": 0.875, "formation_energy_eV_per_atom": -3.612, "structure_is_from": "the Materials Project"}, {"formula": "BaO", "space_group": "Fm-3m", "share_of_atoms": 0.125, "formation_energy_eV_per_atom": -2.759, "structure_is_from": "the Materials Project"}], "energy_above_that_mixture_meV_per_atom": 21}, "measured": ["Measured at an unlisted temperature, in space group R3: a = 6.129 Å and c = 25.282 Å (Müller-Buschbaum and Schrandt, Journal of Alloys and Compounds, 1993; COD 2002599). The relaxed volume is 0.6% smaller. The relaxed crystal is more symmetric than the measured one: its cell's shape differs by strains of up to 0.7%, and its atoms are displaced by up to 0.21 Å.", "Measured on Ba3Dy4O9 (R3): volume 17.13 Å³/atom (diffraction)."], "structure": {"cell": {"a": 6.094, "c": 25.412}, "sites": [["Ba", "3a", 0, 0, 0], ["Ba", "6c", 0, 0, 0.4171], ["Dy", "6c", 0, 0, 0.1565], ["Dy", "6c", 0, 0, 0.2819], ["O", "9d", 0.5647, 0, 0], ["O", "18f", 0.0138, 0.4445, 0.4439]], "relaxed_in": "r²SCAN", "before_relaxation": {"source": "a measured one from the Crystallography Open Database", "space_group": "R3", "cell": {"a": 6.129, "c": 25.282}, "sites": [["Ba", "3a", 0, 0, 0], ["Ba", "3a", 0, 0, 0.1626], ["Ba", "3a", 0, 0, 0.5725], ["Dy", "3a", 0, 0, 0.2974], ["Dy", "3a", 0, 0, 0.4244], ["Dy", "3a", 0, 0, 0.737], ["Dy", "3a", 0, 0, 0.8622], ["O", "9b", 0.0017, 0.5783, 0.5793], ["O", "9b", 0.022, 0.441, 0.03], ["O", "9b", 0.0947, 0.3543, 0.4693]]}}, "notes_on_the_results": {"notes": ["DFT reaches this structure both by itself and after a learned potential has taken the relaxation's first steps. Its relaxation looked for no distortion of lower symmetry, except any that an order of spins or orbitals brings. A separate calculation of its harmonic phonons, in the same method, gave an imaginary mode. That may mean that the crystal would distort at 0 K. These values are for the structure as given.", "The crystal's relaxation began in space group R3 with 16 atoms in the primitive cell, and ended within 0.03 Å of the higher symmetry of space group R32.", "Through its 12 O, Ba1 shares faces with 6 Ba and 8 Dy, and corners with 6 Ba and 6 Dy. Through its 6 O, Ba2 shares faces with 3 Ba and 1 Dy, edges with 3 Dy, and corners with 3 Ba (Ba–O–Ba 164°) and 6 Dy. Through its 6 O, Dy1 shares faces with 1 Ba and 1 Dy, edges with 3 Dy, and corners with 9 Ba and 3 Dy (Dy–O–Dy 159°). Through its 6 O, Dy2 shares faces with 4 Ba and 1 Dy, edges with 3 Ba, and corners with 6 Dy (Dy–O–Dy 159 to 160°).", "No other structure of this formula was found to lie lower.", "No moments survive from a start with parallel spins.", "The band gap is direct, at Γ."]}, "run_times": {"relaxation_and_ground_state": ["Our DFT code, r²SCAN single point, 2 runs (16 atoms, spin-polarised): 20 s (49 k-points) and 20 s (32 k-points) on 4 vCPUs (Intel Xeon).", "Our DFT code, r²SCAN relaxation, 2 runs (16 atoms): 13 s (25 k-points, 6 steps) and 32 s (49 k-points, 9 steps) on 4 vCPUs.", "Our DFT code, r²SCAN relaxation (16 atoms, 196 k-points, 2 steps): 10 s on 16 vCPUs (AMD EPYC).", "Our DFT code, r²SCAN single point with band energies, 2 runs (16 atoms, 32 k-points): 11 s (bands at 3 k-points) and 22 s (bands at 50 k-points) on 4 vCPUs.", "Together these used 11 vCPU-minutes."]}}